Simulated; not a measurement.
{"material": "amorphous Si₆₅Al₁₃Y₁₃B₉ oxide", "family": "silicate glasses and oxynitrides", "design": {"base": "Si", "second": "B", "second_percent": 9, "third": "Al", "third_percent": 13, "fourth": "Y", "fourth_percent": 13, "nitrogen": 0}, "nominal_atomic_percent": {"Al": 4.6, "B": 3.19, "O": 64.6, "Si": 23.01, "Y": 4.6}, "method": "The learned potential PET-MAD-S 1.6 cooled 6 melts of about 99 atoms (starting temperature 3900 to 4500 K) at 110 to 120 K/ps, with its pressure corrected to DFT's, to 45% of their starting temperature, and then to 300 K in a few ps. r²SCAN+rVV10 then relaxed each glass's atoms and volume at 0 K. Springs kept the hot anions from pairing. So fast a quench leaves more disorder than a real glass has, and the composition may really crystallise or unmix. VASP then calculated the cells in r²SCAN+rVV10 at one k-point, without spin. A cell counts as relaxed if no force is over 0.15 eV/Å. A learned potential proposes how the ions follow a strain or a field, and directions in which it slides are pinned. That can leave one cell's modulus a fifth too high. The moduli are Voigt's averages, an upper bound. Neighbours are counted within 1.32 times the cation's usual distance to its three nearest anions, and their means are over the cations. The mean bond length averages each kind of bond's median. The formation energy is from the elements' crystals and molecules, whose runs had their own cutoff and k-meshes, with no correction. The electrons' responses are plain r²SCAN's. The spectrum is of independent electrons on a finer mesh, with the empty bands raised by HSE06's shift. Tauc's line is fitted where α is 30,000 to 200,000 per cm, and no gap is given where it ends well below the cells' lowest transitions. The index is at 633 nm, from ε∞ in a finite field, with that spectrum's dispersion.", "check_against_measurements": {"summary": "Against measurements on dense films and bulk glasses of oxides and oxynitrides, this method's mean error, and its root-mean-square error in a change, were: density 1% low and 5% (45 cases); Young's modulus 18% low and 21% (29 cases); index 1% high and 3% (34 cases); dielectric constant κ 3% low and 37% (76 cases); Tauc gap 13% low and 23% (31 cases, and 1 with no value). Over amorphous materials of all sorts, they were 1% high and 2% for 50 bond lengths, and 1% high and 13% for 53 coordination numbers. No formation energy or thermal conductivity was compared.", "properties": {"density": {"bar": "met", "least_change_taken_as_resolved": "12%"}, "Young's modulus": {"bar": "missed, with an error in a change of 21% (23% among films), against a bar of 11% and 64% for predicting no change", "least_change_taken_as_resolved": "26%"}, "refractive index": {"bar": "missed, with an error in a change of 4.1% among films, against a bar of 3.5% and 19% for predicting no change", "least_change_taken_as_resolved": "7%"}, "dielectric constant κ": {"bar": "missed, with an error in a change of 37% (45% among films), against a bar of 15% and 90% for predicting no change", "least_change_taken_as_resolved": "57%"}, "Tauc gap": {"bar": "missed, with an error in a change of 23%, against a bar of 9% and 39% for predicting no change", "least_change_taken_as_resolved": "26%"}, "mean bond length": {"bar": "missed, with an error in a change of 2.7% among films, against a bar of 2% and 22% for predicting no change", "least_change_taken_as_resolved": "4%"}, "mean coordination number": {"bar": "missed, with an error in a change of 13% (15% among films), against a bar of 10% and 69% for predicting no change", "least_change_taken_as_resolved": "17%"}}}, "density_g_per_cm3": {"mean": 2.698, "standard_error": 0.032, "cells": 6}, "youngs_modulus_gpa": {"mean": 65.092, "standard_error": 2.382, "cells": 6}, "refractive_index": {"mean": 1.561, "standard_error": 0.009, "cells": 4}, "static_dielectric_constant": {"mean": 5.749, "standard_error": 0.147, "cells": 4}, "tauc_gap_ev": {"mean": 6.712, "standard_error": 0.1, "cells": 4}, "mean_coordination": {"mean": 4.194, "standard_error": 0.012, "cells": 6}, "mean_bond_length_angstrom": {"mean": 1.76, "standard_error": 0.002, "cells": 6}, "formation_energy_ev_per_atom": {"mean": -3.07, "standard_error": 0.006, "cells": 6}, "reuss_lower_bound_on_youngs_modulus_gpa": 55.496, "neighbours": {"Al": {"O": {"number": 3.963, "median_distance_angstrom": 1.744}}, "B": {"O": {"number": 3.0, "median_distance_angstrom": 1.368}}, "O": {"Al": {"number": 0.278, "median_distance_angstrom": 1.744}, "B": {"number": 0.148, "median_distance_angstrom": 1.368}, "Si": {"number": 1.423, "median_distance_angstrom": 1.621}, "Y": {"number": 0.449, "median_distance_angstrom": 2.341}}, "Si": {"O": {"number": 4.0, "median_distance_angstrom": 1.621}}, "Y": {"O": {"number": 6.179, "median_distance_angstrom": 2.341}}}, "spectrum": {"note": "Near and below the gap it includes the defect states that so fast a quench leaves.", "photon_energy_ev": [5.7, 6.2, 6.7, 7.2, 7.7, 8.2, 8.7, 9.2, 9.7], "epsilon_2": [0.001, 0.007, 0.026, 0.087, 0.259, 0.582, 0.879, 1.167, 1.4]}, "notes_on_the_results": {"remarks": ["HSE06's highest filled and lowest empty levels at Γ, which may be a defect's, lie 5.51, 6.15, 6.34, 6.09 eV apart in the cells. It puts the six levels on each side of the gap 1.20 eV further apart, on average, than r²SCAN does.", "Tauc's line is fitted to the cells' mean r²SCAN spectrum of independent electrons, raised by that much, where α is 30,000 to 200,000 cm⁻¹. α first reaches 10,000 cm⁻¹ at 6.95 eV and 100,000 cm⁻¹ at 8.05 eV.", "The cells' own indices are 1.571, 1.546, 1.547, 1.581, and those cells' mean density is 2.718 g/cm³."]}, "run_times": ["melt and quench on the learned potential PET-MAD-S 1.6 (with VASP's single points, to correct its pressure), 6 runs (96 to 104 atoms): 5,121 to 7,054 s each on 4 vCPUs (AMD EPYC).", "r²SCAN+rVV10 relaxation in VASP, 6 runs (96 to 104 atoms): 228 to 559 s each on 16 vCPUs (AMD EPYC, Intel Xeon).", "r²SCAN response to a field in VASP, 4 runs (96 to 99 atoms): 1,612 to 2,522 s each on 16 vCPUs (AMD EPYC).", "r²SCAN response to a field in VASP (again, by damped steps, as the Born charges had missed their sum rule), 2 runs (99 atoms): 999 to 2,703 s each on 16 vCPUs (AMD EPYC, Intel Xeon).", "r²SCAN+rVV10 force constants in VASP, 4 runs (96 to 99 atoms): 440 to 661 s each on 16 vCPUs (AMD EPYC, Intel Xeon).", "r²SCAN+rVV10 elastic constants in VASP, 6 runs (96 to 104 atoms): 735 to 1,095 s each on 16 vCPUs (AMD EPYC, Intel Xeon).", "HSE06 levels in VASP, 4 runs (96 to 99 atoms): 130 to 256 s each on 16 vCPUs (AMD EPYC, Intel Xeon).", "r²SCAN optical spectrum in VASP, 4 runs (96 to 99 atoms): 366 to 680 s each on 16 vCPUs (AMD EPYC, Intel Xeon)."]}